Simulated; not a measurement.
{"formula": "AgPd(BF4)2", "space_group": "C2/m", "property": "band gap", "method": {"name": "HSE06, without phonons or spin–orbit coupling", "program": "dft", "known_error": "In our one test on a magnet of a 4d or 5d metal HSE06's gap was about 2 eV wider than the measured one, and in 44 magnetic insulators of 3d metals it missed by 0.7 eV on average."}, "notes": ["The least direct gap is taken within one spin.", "Excitations within a partly filled d shell can absorb light far below this gap.", "Coordinates of k are in the reciprocal axes of the conventional cell.", "The remaining notes are on the crystal's structure and ground state.", "r²SCAN can choose the wrong magnetic order, or give one to a crystal that really has none."], "caution": "The crystal's structure or ground state is in some doubt; see the notes after the results.", "structure": {"cell": {"a": 9.136, "b": 5.053, "c": 7.444, "beta": 97.87}, "sites": [["Ag", "2a", 0, 0, 0], ["Pd", "2c", 0, 0, 0.5], ["B", "4i", 0.3168, 0, 0.8021], ["F", "4i", 0.1593, 0, 0.7492], ["F", "4i", 0.3425, 0, 0.9896], ["F", "8j", 0.1251, 0.2732, 0.2681]], "relaxed_in": "r²SCAN", "starting_structure": "a calculated one from the Alexandria database"}, "values": {"band_gap_eV": 3.37, "gap_type": "indirect, but nearly direct", "valence_top_at": "zone-boundary point k = (1, 0, 0)", "conduction_bottom_at": "Γ", "least_direct_gap_eV": 3.4, "least_direct_gap_at": "Γ", "sizes_of_the_largest_moments_within_atomic_spheres_μB": {"Pd": 0.8}}, "ground_state": {"method": "r²SCAN", "program": "dft", "energy_above_hull_meV_per_atom": 74, "band_gap_eV": 1.18, "magnetic_order": "ferromagnetic", "kind_of_order_is_decided_in_this_method": false}, "notes_on_the_results": {"notes": ["Both edges belong to the minority spin.", "The remaining notes are on the crystal's structure and ground state.", "The crystal's relaxation began in space group P-3m1 with 12 atoms in the primitive cell, and didn't keep that symmetry.", "The magnetic order is undecided, since the lowest states are too close to rank with confidence."]}, "run_times": {"this_property": ["HSE06 single point with band energies (12 atoms, 48 k-points, bands at 5 k-points, spin-polarised): 34 s on 16 vCPUs (AMD EPYC)."]}}